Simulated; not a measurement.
{"material": "amorphous Ta₈₂Ti₁₈ oxide", "family": "amorphous high-κ oxides", "design": {"base": "Ta", "second": "Ti", "second_percent": 18, "third": null, "third_percent": 0, "fourth": null, "fourth_percent": 0, "nitrogen": 0}, "nominal_atomic_percent": {"O": 70.67, "Ta": 24.05, "Ti": 5.28}, "method": "The learned potential PET-MAD-S 1.6 cooled 6 melts of about 100 atoms (starting temperature 4000 to 4300 K) at 89 to 94 K/ps, with its pressure corrected to DFT's, to 45% of their starting temperature, and then to 300 K in a few ps. r²SCAN+rVV10 then relaxed each glass's atoms and volume at 0 K. Springs kept the hot anions from pairing. So fast a quench leaves more disorder than a real glass has, and the composition may really crystallise or unmix. VASP then calculated the cells in r²SCAN+rVV10 at one k-point, without spin. A cell counts as relaxed if no force is over 0.15 eV/Å. A learned potential proposes how the ions follow a strain or a field, and directions in which it slides are pinned. That can leave one cell's modulus a fifth too high. The moduli are Voigt's averages, an upper bound. Neighbours are counted within 1.32 times the cation's usual distance to its three nearest anions, and their means are over the cations. The mean bond length averages each kind of bond's median. The formation energy is from the elements' crystals and molecules, whose runs had their own cutoff and k-meshes, with no correction. The electrons' responses are plain r²SCAN's. The spectrum is of independent electrons on a finer mesh, with the empty bands raised by HSE06's shift. Tauc's line is fitted where α is 30,000 to 200,000 per cm, and no gap is given where it ends well below the cells' lowest transitions. The index is at 633 nm, from ε∞ in a finite field, with that spectrum's dispersion.", "check_against_measurements": {"summary": "Against measurements on dense films and bulk glasses of oxides and oxynitrides, this method's mean error, and its root-mean-square error in a change, were: density 1% low and 5% (45 cases); Young's modulus 18% low and 21% (29 cases); index 1% high and 3% (34 cases); dielectric constant κ 3% low and 37% (76 cases); Tauc gap 13% low and 23% (31 cases, and 1 with no value). Over amorphous materials of all sorts, they were 1% high and 2% for 50 bond lengths, and 1% high and 13% for 53 coordination numbers. No formation energy or thermal conductivity was compared.", "properties": {"density": {"bar": "met", "least_change_taken_as_resolved": "12%"}, "Young's modulus": {"bar": "missed, with an error in a change of 21% (23% among films), against a bar of 11% and 64% for predicting no change", "least_change_taken_as_resolved": "26%"}, "refractive index": {"bar": "missed, with an error in a change of 4.1% among films, against a bar of 3.5% and 19% for predicting no change", "least_change_taken_as_resolved": "7%"}, "dielectric constant κ": {"bar": "missed, with an error in a change of 37% (45% among films), against a bar of 15% and 90% for predicting no change", "least_change_taken_as_resolved": "57%"}, "Tauc gap": {"bar": "missed, with an error in a change of 23%, against a bar of 9% and 39% for predicting no change", "least_change_taken_as_resolved": "26%"}, "mean bond length": {"bar": "missed, with an error in a change of 2.7% among films, against a bar of 2% and 22% for predicting no change", "least_change_taken_as_resolved": "4%"}, "mean coordination number": {"bar": "missed, with an error in a change of 13% (15% among films), against a bar of 10% and 69% for predicting no change", "least_change_taken_as_resolved": "17%"}}}, "density_g_per_cm3": {"mean": 6.946, "standard_error": 0.14, "cells": 6}, "youngs_modulus_gpa": {"mean": 88.303, "standard_error": 8.057, "cells": 6}, "refractive_index": {"mean": 2.144, "standard_error": 0.027, "cells": 4}, "static_dielectric_constant": {"mean": 19.647, "standard_error": 1.145, "cells": 4}, "tauc_gap_ev": {"mean": 4.409, "standard_error": 0.109, "cells": 4}, "mean_coordination": {"mean": 5.617, "standard_error": 0.064, "cells": 6}, "mean_bond_length_angstrom": {"mean": 1.948, "standard_error": 0.005, "cells": 6}, "formation_energy_ev_per_atom": {"mean": -3.056, "standard_error": 0.009, "cells": 6}, "reuss_lower_bound_on_youngs_modulus_gpa": 77.561, "neighbours": {"O": {"Ta": {"number": 1.962, "median_distance_angstrom": 1.961}, "Ti": {"number": 0.367, "median_distance_angstrom": 1.877}}, "Ta": {"O": {"number": 5.75, "median_distance_angstrom": 1.961}}, "Ti": {"O": {"number": 5.0, "median_distance_angstrom": 1.877}}}, "spectrum": {"note": "Near and below the gap it includes the defect states that so fast a quench leaves.", "photon_energy_ev": [3.4, 3.9, 4.4, 4.9, 5.4, 5.9, 6.4, 6.9, 7.4], "epsilon_2": [0.0, 0.0, 0.014, 0.614, 2.38, 4.249, 5.5, 5.759, 5.413]}, "notes_on_the_results": {"remarks": ["HSE06's highest filled and lowest empty levels at Γ, which may be a defect's, lie 4.40, 4.47, 4.46, 4.63 eV apart in the cells. It puts the six levels on each side of the gap 1.14 eV further apart, on average, than r²SCAN does.", "Tauc's line is fitted to the cells' mean r²SCAN spectrum of independent electrons, raised by that much, where α is 30,000 to 200,000 cm⁻¹. α first reaches 10,000 cm⁻¹ at 4.60 eV and 100,000 cm⁻¹ at 5.10 eV.", "The cells' own indices are 2.203, 2.156, 2.142, 2.073, and those cells' mean density is 7.002 g/cm³."]}, "run_times": ["melt and quench on the learned potential PET-MAD-S 1.6 (with VASP's single points, to correct its pressure), 6 runs (99 to 102 atoms): 5,666 to 8,362 s each on 4 vCPUs (AMD EPYC).", "r²SCAN+rVV10 relaxation in VASP, 6 runs (99 to 102 atoms): 467 to 5,455 s each on 16 vCPUs (AMD EPYC, Intel Xeon).", "r²SCAN response to a field in VASP, 4 runs (99 to 102 atoms): 1,741 to 4,110 s each on 16 vCPUs (AMD EPYC, Intel Xeon).", "r²SCAN+rVV10 force constants in VASP, 4 runs (99 to 102 atoms): 860 to 1,206 s each on 16 vCPUs (AMD EPYC).", "r²SCAN+rVV10 elastic constants in VASP, 6 runs (99 to 102 atoms): 1,045 to 1,786 s each on 16 vCPUs (AMD EPYC, Intel Xeon).", "HSE06 levels in VASP, 4 runs (99 to 102 atoms): 254 to 661 s each on 16 vCPUs (AMD EPYC).", "r²SCAN optical spectrum in VASP, 4 runs (99 to 102 atoms): 597 to 875 s each on 16 vCPUs (AMD EPYC, Intel Xeon)."]}